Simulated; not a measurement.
{"formula": "K2SnO2", "space_group": "P2_12_12_1", "property": "Raman spectrum", "method": {"name": "harmonic modes at Γ, from force constants, Born charges and Raman tensors by perturbation theory in r²SCAN, with Placzek's formula for a powder's areas at 532 nm and 300 K, off resonance", "program": "The DFT code, with our own scripts for the modes, their symmetries and their areas", "known_error": "In our tests on 40 insulators, half of 110 measured Raman lines were met within 1.4%, and nine in ten within 7%; the line of largest area was the one that is measured strongest in 8 of 10 crystals (whose spectra we took from memory), and no efficiency was set against a measured one."}, "notes": ["Strongest means of largest area. Widths aren't calculated, and a narrow line may stand taller.", "Only a few kinds of bond are examined in naming a mode's motion, so it may also stretch others.", "Polar modes are given at their transverse frequencies, with only the Raman area that is scattered within about 15 cm⁻¹ of those. Their longitudinal and oblique waves scatter at other frequencies, and are left out of the lines, the total and the shares.", "The values leave out spin–orbit coupling.", "The remaining notes are on the crystal's structure and ground state.", "The gap in r²SCAN is typically 20 to 30% too narrow, by our tests."], "caution": "Some of these results are doubtful; see the notes after them.", "structure": {"cell": {"a": 5.574, "b": 7.226, "c": 10.799}, "sites": [["K", "4a", -0.0007, 0.1367, 0.2372], ["K", "4a", 0.0068, 0.1129, 0.9176], ["Sn", "4a", 0.0092, 0.608, 0.94], ["O", "4a", 0.0132, 0.4091, 0.0694], ["O", "4a", 0.1308, 0.3159, 0.4487]], "relaxed_in": "r²SCAN", "starting_structure": "a calculated one from the Materials Cloud three-dimensional crystals database, as copied in the data set Massive Atomic Diversity"}, "values": {"lines_allowed_by_symmetry": 57, "strongest_line_cm-1": 569, "strongest_line_percent_of_area": 24, "strongest_line_efficiency_1e-9_per_cm_per_sr": 76, "total_efficiency_1e-9_per_cm_per_sr": 320, "lines": [{"frequency_cm-1": 41, "symmetry": "A", "area_percent_of_strongest": null, "kinetic_energy_and_motion": "Sn 65%, K 20%, O 15%"}, {"frequency_cm-1": 46, "symmetry": "B1", "area_percent_of_strongest": null, "kinetic_energy_and_motion": "Sn 72%, K 15%"}, {"frequency_cm-1": 54, "symmetry": "B2", "area_percent_of_strongest": "<1", "kinetic_energy_and_motion": "K 48%, Sn 40%"}, {"frequency_cm-1": 64, "symmetry": "A", "area_percent_of_strongest": 5, "kinetic_energy_and_motion": "K 84%"}, {"frequency_cm-1": 68, "symmetry": "B3", "area_percent_of_strongest": 3, "kinetic_energy_and_motion": "K 41%, Sn 37%, O 23%"}, {"frequency_cm-1": 75, "symmetry": "B2", "area_percent_of_strongest": "<1", "kinetic_energy_and_motion": "K 97%"}, {"frequency_cm-1": 75, "symmetry": "B1", "area_percent_of_strongest": 5, "kinetic_energy_and_motion": "K 98%"}, {"frequency_cm-1": 77, "symmetry": "A", "area_percent_of_strongest": 7, "kinetic_energy_and_motion": "K 51%, Sn 26%, O 22%"}, {"frequency_cm-1": 81, "symmetry": "A", "area_percent_of_strongest": 8, "kinetic_energy_and_motion": "K 80%, Sn 15%"}, {"frequency_cm-1": 85, "symmetry": "B3", "area_percent_of_strongest": "<1", "kinetic_energy_and_motion": "K 51%, Sn 35%"}, {"frequency_cm-1": 97, "symmetry": "B2", "area_percent_of_strongest": "<1", "kinetic_energy_and_motion": "Sn 48%, K 40%"}, {"frequency_cm-1": 99, "symmetry": "B3", "area_percent_of_strongest": "<1", "kinetic_energy_and_motion": "K 70%, Sn 22%"}, {"frequency_cm-1": 101, "symmetry": "A", "area_percent_of_strongest": 7, "kinetic_energy_and_motion": "Sn 46%, K 42%"}, {"frequency_cm-1": 102, "symmetry": "B1", "area_percent_of_strongest": "<1", "kinetic_energy_and_motion": "K 69%, O 18%"}, {"frequency_cm-1": 103, "symmetry": "B3", "area_percent_of_strongest": 1, "kinetic_energy_and_motion": "Sn 48%, K 43%"}, {"frequency_cm-1": 114, "symmetry": "B2", "area_percent_of_strongest": "<1", "kinetic_energy_and_motion": "K 79%"}, {"frequency_cm-1": 117, "symmetry": "A", "area_percent_of_strongest": 8, "kinetic_energy_and_motion": "K 55%, Sn 34%"}, {"frequency_cm-1": 119, "symmetry": "B2", "area_percent_of_strongest": 2, "kinetic_energy_and_motion": "K 79%, Sn 16%"}, {"frequency_cm-1": 123, "symmetry": "B1", "area_percent_of_strongest": 5, "kinetic_energy_and_motion": "K 58%, Sn 34%"}, {"frequency_cm-1": 130, "symmetry": "A", "area_percent_of_strongest": 4, "kinetic_energy_and_motion": "K 81%"}, {"frequency_cm-1": 130, "symmetry": "B2", "area_percent_of_strongest": 2, "kinetic_energy_and_motion": "K 68%, Sn 23%"}, {"frequency_cm-1": 134, "symmetry": "B1", "area_percent_of_strongest": 3, "kinetic_energy_and_motion": "K 85%"}, {"frequency_cm-1": 135, "symmetry": "B3", "area_percent_of_strongest": 8, "kinetic_energy_and_motion": "K 81%, Sn 16%"}, {"frequency_cm-1": 144, "symmetry": "A", "area_percent_of_strongest": 3, "kinetic_energy_and_motion": "K 84%"}, {"frequency_cm-1": 145, "symmetry": "B1", "area_percent_of_strongest": 2, "kinetic_energy_and_motion": "K 67%, Sn 25%"}, {"frequency_cm-1": 151, "symmetry": "B3", "area_percent_of_strongest": 15, "kinetic_energy_and_motion": "K 69%, Sn 18%"}, {"frequency_cm-1": 156, "symmetry": "B3", "area_percent_of_strongest": 24, "kinetic_energy_and_motion": "K 97%"}, {"frequency_cm-1": 162, "symmetry": "B2", "area_percent_of_strongest": 1, "kinetic_energy_and_motion": "K 62%, Sn 32%"}, {"frequency_cm-1": 167, "symmetry": "B2", "area_percent_of_strongest": "<1", "kinetic_energy_and_motion": "K 65%, Sn 24%"}, {"frequency_cm-1": 170, "symmetry": "B1", "area_percent_of_strongest": 13, "kinetic_energy_and_motion": "K 54%, Sn 32%"}, {"frequency_cm-1": 173, "symmetry": "A", "area_percent_of_strongest": 6, "kinetic_energy_and_motion": "K 55%, O 29%, Sn 16%"}, {"frequency_cm-1": 179, "symmetry": "B3", "area_percent_of_strongest": 1, "kinetic_energy_and_motion": "O 67%, K 33%"}, {"frequency_cm-1": 181, "symmetry": "B1", "area_percent_of_strongest": "<1", "kinetic_energy_and_motion": "K 87%"}, {"frequency_cm-1": 181, "symmetry": "A", "area_percent_of_strongest": 2, "kinetic_energy_and_motion": "O 50%, K 42%"}, {"frequency_cm-1": 193, "symmetry": "B3", "area_percent_of_strongest": 2, "kinetic_energy_and_motion": "K 73%, Sn 20%"}, {"frequency_cm-1": 204, "symmetry": "B2", "area_percent_of_strongest": 2, "kinetic_energy_and_motion": "O 72%, K 23%"}, {"frequency_cm-1": 207, "symmetry": "B1", "area_percent_of_strongest": 3, "kinetic_energy_and_motion": "O 67%, K 28%"}, {"frequency_cm-1": 244, "symmetry": "B1", "area_percent_of_strongest": 4, "kinetic_energy_and_motion": "O 88%"}, {"frequency_cm-1": 244, "symmetry": "B2", "area_percent_of_strongest": 2, "kinetic_energy_and_motion": "O 89%"}, {"frequency_cm-1": 264, "symmetry": "A", "area_percent_of_strongest": 19, "kinetic_energy_and_motion": "O 90%"}, {"frequency_cm-1": 266, "symmetry": "B3", "area_percent_of_strongest": 4, "kinetic_energy_and_motion": "O 91%"}, {"frequency_cm-1": 296, "symmetry": "A", "area_percent_of_strongest": 20, "kinetic_energy_and_motion": "O 92%"}, {"frequency_cm-1": 304, "symmetry": "B3", "area_percent_of_strongest": "<1", "kinetic_energy_and_motion": "O 89%"}, {"frequency_cm-1": 323, "symmetry": "B1", "area_percent_of_strongest": 4, "kinetic_energy_and_motion": "O 92%"}, {"frequency_cm-1": 327, "symmetry": "B3", "area_percent_of_strongest": 4, "kinetic_energy_and_motion": "O 77%, Sn 22%"}, {"frequency_cm-1": 329, "symmetry": "B2", "area_percent_of_strongest": 1, "kinetic_energy_and_motion": "O 92%"}, {"frequency_cm-1": 331, "symmetry": "A", "area_percent_of_strongest": 50, "kinetic_energy_and_motion": "O 77%, Sn 22%"}, {"frequency_cm-1": 385, "symmetry": "B1", "area_percent_of_strongest": 2, "kinetic_energy_and_motion": "O 85%"}, {"frequency_cm-1": 397, "symmetry": "B2", "area_percent_of_strongest": 1, "kinetic_energy_and_motion": "O 86%"}, {"frequency_cm-1": 488, "symmetry": "A", "area_percent_of_strongest": 7, "kinetic_energy_and_motion": "O 93%; stretches Sn–O"}, {"frequency_cm-1": 489, "symmetry": "B3", "area_percent_of_strongest": 4, "kinetic_energy_and_motion": "O 93%; stretches Sn–O"}, {"frequency_cm-1": 509, "symmetry": "B1", "area_percent_of_strongest": 3, "kinetic_energy_and_motion": "O 88%; stretches Sn–O"}, {"frequency_cm-1": 514, "symmetry": "B2", "area_percent_of_strongest": 4, "kinetic_energy_and_motion": "O 90%; stretches Sn–O"}, {"frequency_cm-1": 563, "symmetry": "A", "area_percent_of_strongest": 11, "kinetic_energy_and_motion": "O 90%; stretches Sn–O"}, {"frequency_cm-1": 569, "symmetry": "B3", "area_percent_of_strongest": 100, "kinetic_energy_and_motion": "O 90%; stretches Sn–O"}, {"frequency_cm-1": 597, "symmetry": "B1", "area_percent_of_strongest": 4, "kinetic_energy_and_motion": "O 94%; stretches Sn–O"}, {"frequency_cm-1": 619, "symmetry": "B2", "area_percent_of_strongest": 25, "kinetic_energy_and_motion": "O 93%; stretches Sn–O"}], "optical_modes_by_where_symmetry_allows_them": {"Raman": "15A", "Raman and infrared": "14B1 + 14B2 + 14B3"}, "mean_electronic_permittivity": 3.51}, "ground_state": {"method": "r²SCAN", "program": "dft", "energy_above_hull_meV_per_atom": 0, "magnetic_order": "none"}, "notes_on_the_results": {"notes": ["Its lines under 50 cm⁻¹ aren't counted among the strongest, in the shares or in the efficiencies. They lie close to the laser's own line, and their areas go nearly as the inverse square of an unsure frequency. As calculated, and in percent of the strongest line above 50 cm⁻¹, those areas are 10 at 41 and under 1 at 46 cm⁻¹.", "In the vibration at 569 cm⁻¹, with the largest move of an atom taken as 0.1 Å, the first-order changes of length include −0.11 to +0.11 Å for Sn–O (2.00 to 2.08 Å long, and changing most at 2.00) and −0.10 to +0.10 Å for K–O (2.66 to 3.15 Å long, and changing most at 2.68).", "For the three strongest lines above 50 cm⁻¹, the sites with at least 15% of the kinetic energy are: O1 (90%) in the B3 line at 569 cm⁻¹; O2 (70%) and Sn (22%) in the A line at 331 cm⁻¹; O1 (48%) and O2 (45%) in the B2 line at 619 cm⁻¹. An element's sites are numbered in the structure's order.", "With a least direct gap of only 2.67 eV in r²SCAN, the Raman strengths are rough, and in our test a gap of 1.2 eV gave ZnO the wrong strongest line. They grow fast as a gap narrows, so any error in the gap shows in them, and a laser of 2.33 eV that is near the real gap, or above it, gives other strengths, by resonance.", "A separate calculation of its harmonic spectrum, by frozen waves, found no imaginary mode at its own wavevectors."]}, "run_times": {"this_property": ["r²SCAN DFPT Γ-point phonons, permittivity and Born charges with their ground state (20 atoms, 36 k-points, further k-points of its own for the field's response): 6 s on one H100 GPU.", "r²SCAN DFPT Raman tensors and χ⁽²⁾ with their ground state (20 atoms, 48 k-points, further k-points of its own for the field's response): 2.5 min on 16 vCPUs (Intel Xeon).", "Together these used 41 vCPU-minutes and 6 s of an H100."]}}